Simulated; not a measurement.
{"material": "amorphous Ga₀.₇Sc₀.₃O₁.₅ on GaN", "family": "amorphous insulators on GaN and silicon carbide", "design": {"channel": "GaN", "host": "Ga", "guest": "Sc", "share": 0.3, "nitrogen": 0}, "what": "one cell of amorphous Ga₀.₇Sc₀.₃O₁.₅", "formula": "Ga32Sc14O69", "method": "Quenched from the melt with the learned potential PET-MAD, which also gave the vibrations, and relaxed with its cell in r²SCAN (our DFT code). The gap with vibrations is from one snapshot, so its difference from the gap at rest is noisy. A gap is at Γ. It passes over one filled level for every 20 anions, and up to as many empty ones that are spread over fewer than ten atoms. The optical permittivity is from r²SCAN in VASP.", "check_against_measurements": {"summary": "Barriers for holes were compared with 18 photoemission values from three groups, mostly of simple oxides on GaN. A change of insulator within one group's values was 0.63 eV off, against 1.03 eV for predicting no change, but among the metal oxides alone it was hardly better than predicting no change. Barriers for electrons failed the same check (1.6 eV off, no better than no change), and oxynitrides, the interface's own dipole and the other properties are unchecked.", "properties": {"barrier for holes": {"bar": "missed, with an error in a change of 0.63 eV, where 0.5 was allowed and predicting no change gives 1.03", "least_change_taken_as_resolved": "0.65 eV"}}, "failed": {"barrier for electrons": "an error in a change of 1.63 eV, against a bar of 0.50 and 1.60 for predicting no change"}}, "known_limit": "Against 12 measured cases on GaN and SiC, ten of this method's conduction edges were within about 0.8 eV, as often high as low. MgO's was about 3 eV too low, and that of an oxide of Al and Ti 1.5 eV too high. So a change in the barrier for electrons between insulators was no better than predicting none.", "caveats": ["By our own rule, a cell is partly crystallised if its cations' strongest Bragg peak is over half a perfect crystal's. Glassy ones have 0.15 to 0.4 of it, and some lie between.", "The hybrid's gaps of these glasses can miss those of real films by about 2 eV either way. Silica's is 9.9 eV against a measured 8.9 (Afanas'ev and Stesmans, 2000), and MgO's barriers on GaN are 2.3 eV for holes and 0.1 for electrons, against a measured 1.2 and 2.8 (Supardan and colleagues, 2019)."], "quench_ps": 14.4, "partly_crystallised": false, "density_g_cm3": 4.471, "optical_permittivity_zz": 3.521, "gap_ev": {"r2scan": 3.193, "hse06": 4.259, "dielectric_dependent_pbe0": 5.324, "dielectric_dependent_pbe0_with_vibrations": 5.1}, "cations": {"Ga": {"anions_around": 4.25, "median_bond_angstrom": 1.864}, "Sc": {"anions_around": 6.214, "median_bond_angstrom": 2.14}}, "largest_force_left_ev_angstrom": 0.047, "structure_from_learned_potential": {"lattice_angstrom": [[11.381, 0.0, 0.0], [0.0, 11.381, 0.0], [0.0, 0.0, 11.381]], "sites_fractional": [["Sc", 0.3447, 0.7132, 0.8648], ["Ga", 0.0281, 0.8237, 0.8413], ["Ga", 0.0495, 0.9464, 0.4334], ["Ga", 0.1635, 0.883, 0.0409], ["Ga", 0.5757, 0.9742, 0.3151], ["O", 0.3015, 0.2357, 0.4659], ["O", 0.9305, 0.3425, 0.2651], ["O", 0.4634, 0.1578, 0.7034], ["Ga", 0.7753, 0.8898, 0.5068], ["Sc", 0.8139, 0.2108, 0.8713], ["O", 0.3928, 0.1319, 0.9243], ["O", 0.9351, 0.0729, 0.7684], ["Ga", 0.2094, 0.9062, 0.6701], ["O", 0.6484, 0.6393, 0.1781], ["O", 0.8652, 0.8328, 0.8462], ["O", 0.1162, 0.4489, 0.8814], ["O", 0.9925, 0.6124, 0.2963], ["O", 0.4329, 0.7751, 0.0272], ["O", 0.1007, 0.4616, 0.1099], ["Ga", 0.0779, 0.0737, 0.8451], ["O", 0.4581, 0.3811, 0.304], ["Ga", 0.8107, 0.4807, 0.9913], ["Ga", 0.8108, 0.3362, 0.3803], ["Ga", 0.5737, 0.8012, 0.6879], ["O", 0.7415, 0.0433, 0.8971], ["O", 0.6963, 0.0295, 0.2235], ["Sc", 0.1432, 0.6523, 0.4003], ["O", 0.0673, 0.8145, 0.3521], ["O", 0.0788, 0.2209, 0.5621], ["Ga", 0.3713, 0.4935, 0.0552], ["O", 0.0594, 0.8604, 0.6909], ["Ga", 0.66, 0.1392, 0.5306], ["Ga", 0.2809, 0.443, 0.8346], ["O", 0.537, 0.2221, 0.4756], ["O", 0.3158, 0.6571, 0.3996], ["O", 0.7346, 0.1015, 0.6709], ["O", 0.6959, 0.4225, 0.0901], ["Sc", 0.7469, 0.9693, 0.0625], ["O", 0.6869, 0.3005, 0.2857], ["Sc", 0.579, 0.5336, 0.7856], ["O", 0.5243, 0.8202, 0.2876], ["Ga", 0.7637, 0.6013, 0.5197], ["O", 0.0445, 0.9609, 0.9551], ["Ga", 0.1429, 0.3309, 0.0116], ["Ga", 0.501, 0.7114, 0.1599], ["O", 0.244, 0.9962, 0.1179], ["O", 0.8524, 0.8317, 0.1707], ["O", 0.8037, 0.2189, 0.4847], ["O", 0.9039, 0.3462, 0.9771], ["Ga", 0.3944, 0.5154, 0.3715], ["Ga", 0.0455, 0.608, 0.6683], ["O", 0.6908, 0.8088, 0.0049], ["O", 0.1431, 0.4621, 0.385], ["O", 0.4208, 0.5689, 0.1877], ["O", 0.8975, 0.6342, 0.6085], ["O", 0.561, 0.4064, 0.6813], ["Ga", 0.4178, 0.2269, 0.3409], ["Sc", 0.5591, 0.0995, 0.8456], ["O", 0.0756, 0.2114, 0.1086], ["O", 0.9092, 0.9802, 0.5035], ["O", 0.0966, 0.7509, 0.1094], ["O", 0.4973, 0.4726, 0.9478], ["O", 0.1843, 0.7906, 0.9065], ["O", 0.3047, 0.2106, 0.2086], ["O", 0.8915, 0.6075, 0.0529], ["Sc", 0.09, 0.6066, 0.99], ["O", 0.5295, 0.7121, 0.8216], ["O", 0.6714, 0.6314, 0.6539], ["Ga", 0.5842, 0.3465, 0.9971], ["Ga", 0.9224, 0.265, 0.1208], ["Ga", 0.1742, 0.1197, 0.2037], ["O", 0.1059, 0.2301, 0.873], ["O", 0.3028, 0.3592, 0.9864], ["O", 0.27, 0.5891, 0.9727], ["O", 0.8943, 0.2967, 0.733], ["O", 0.3497, 0.4644, 0.5278], ["O", 0.4638, 0.0792, 0.2804], ["Ga", 0.983, 0.7574, 0.2239], ["Ga", 0.6722, 0.1846, 0.1798], ["Ga", 0.8022, 0.966, 0.7676], ["Sc", 0.412, 0.0976, 0.0956], ["O", 0.7659, 0.4878, 0.4062], ["O", 0.5485, 0.5757, 0.3935], ["O", 0.0812, 0.45, 0.6529], ["Sc", 0.6203, 0.4707, 0.2635], ["O", 0.2876, 0.3191, 0.724], ["O", 0.7371, 0.8512, 0.6628], ["O", 0.5386, 0.2318, 0.1017], ["O", 0.8068, 0.1616, 0.0816], ["O", 0.4901, 0.7675, 0.554], ["O", 0.65, 0.2609, 0.8788], ["O", 0.7331, 0.747, 0.4378], ["Ga", 0.5675, 0.7311, 0.418], ["Ga", 0.3227, 0.1683, 0.7848], ["Ga", 0.0409, 0.4638, 0.2587], ["Sc", 0.1909, 0.3779, 0.5327], ["O", 0.5565, 0.998, 0.0266], ["O", 0.1906, 0.9722, 0.5197], ["O", 0.3505, 0.5661, 0.7543], ["O", 0.0059, 0.6504, 0.8224], ["O", 0.1604, 0.6611, 0.5713], ["O", 0.5477, 0.9288, 0.7919], ["O", 0.7477, 0.5448, 0.8582], ["Ga", 0.5492, 0.852, 0.9391], ["Ga", 0.1846, 0.1295, 0.4805], ["O", 0.1001, 0.0822, 0.3432], ["O", 0.2141, 0.0485, 0.7571], ["Ga", 0.7714, 0.7075, 0.101], ["Sc", 0.4505, 0.3117, 0.6053], ["Ga", 0.0378, 0.3505, 0.7752], ["Sc", 0.3408, 0.6537, 0.5899], ["Sc", 0.913, 0.1635, 0.6109], ["Sc", 0.8146, 0.6812, 0.7637], ["O", 0.6482, 0.9852, 0.4621], ["O", 0.3185, 0.7957, 0.7037]]}, "structure_after_r2scan": {"lattice_angstrom": [[11.409, -0.022, 0.003], [-0.022, 11.393, -0.02], [0.003, -0.02, 11.327]], "sites_fractional": [["Sc", 0.3442, 0.7137, 0.865], ["Ga", 0.0284, 0.8235, 0.8411], ["Ga", 0.0495, 0.9468, 0.4335], ["Ga", 0.1633, 0.8822, 0.0413], ["Ga", 0.5757, 0.9741, 0.3156], ["O", 0.3018, 0.2359, 0.4655], ["O", 0.9298, 0.3425, 0.2661], ["O", 0.4639, 0.1591, 0.7037], ["Ga", 0.775, 0.8903, 0.5067], ["Sc", 0.814, 0.2103, 0.8715], ["O", 0.393, 0.1316, 0.9239], ["O", 0.9354, 0.0728, 0.7685], ["Ga", 0.2103, 0.9064, 0.6699], ["O", 0.6474, 0.6389, 0.1773], ["O", 0.866, 0.8332, 0.846], ["O", 0.1162, 0.4492, 0.8811], ["O", 0.9911, 0.6115, 0.2964], ["O", 0.4319, 0.7756, 0.028], ["O", 0.1005, 0.4618, 0.1101], ["Ga", 0.0782, 0.0734, 0.8447], ["O", 0.4591, 0.381, 0.3043], ["Ga", 0.811, 0.4808, 0.9916], ["Ga", 0.8096, 0.3368, 0.3813], ["Ga", 0.5737, 0.8012, 0.6884], ["O", 0.7416, 0.0433, 0.8975], ["O", 0.6961, 0.03, 0.2242], ["Sc", 0.1431, 0.6529, 0.3992], ["O", 0.0658, 0.814, 0.3533], ["O", 0.0795, 0.2204, 0.5621], ["Ga", 0.3716, 0.494, 0.0542], ["O", 0.0604, 0.8615, 0.6905], ["Ga", 0.6601, 0.1394, 0.5315], ["Ga", 0.2803, 0.4434, 0.8338], ["O", 0.5375, 0.2215, 0.4758], ["O", 0.3154, 0.6555, 0.3995], ["O", 0.7355, 0.1016, 0.6717], ["O", 0.696, 0.4227, 0.09], ["Sc", 0.7463, 0.9692, 0.063], ["O", 0.6865, 0.301, 0.2861], ["Sc", 0.5797, 0.5336, 0.7853], ["O", 0.5246, 0.8202, 0.2879], ["Ga", 0.7635, 0.6021, 0.5195], ["O", 0.0457, 0.9607, 0.9551], ["Ga", 0.1425, 0.3314, 0.0113], ["Ga", 0.5009, 0.7111, 0.16], ["O", 0.2439, 0.9972, 0.1162], ["O", 0.8519, 0.8312, 0.1708], ["O", 0.803, 0.2195, 0.4856], ["O", 0.9034, 0.3463, 0.9773], ["Ga", 0.3951, 0.5151, 0.3712], ["Ga", 0.045, 0.6069, 0.6677], ["O", 0.6898, 0.8087, 0.0049], ["O", 0.1433, 0.4633, 0.3848], ["O", 0.4199, 0.5694, 0.1875], ["O", 0.8975, 0.6336, 0.6084], ["O", 0.5614, 0.407, 0.68], ["Ga", 0.4187, 0.2266, 0.3405], ["Sc", 0.559, 0.0995, 0.8457], ["O", 0.0752, 0.2121, 0.1085], ["O", 0.9092, 0.9804, 0.5033], ["O", 0.0959, 0.7508, 0.1107], ["O", 0.4981, 0.472, 0.9476], ["O", 0.1838, 0.7897, 0.9065], ["O", 0.3054, 0.2099, 0.2085], ["O", 0.8913, 0.6082, 0.0526], ["Sc", 0.09, 0.6065, 0.9907], ["O", 0.5292, 0.7118, 0.822], ["O", 0.6717, 0.6322, 0.6541], ["Ga", 0.5844, 0.3461, 0.9972], ["Ga", 0.9223, 0.2651, 0.1211], ["Ga", 0.1744, 0.1202, 0.2023], ["O", 0.1055, 0.23, 0.8724], ["O", 0.3016, 0.3602, 0.9859], ["O", 0.2699, 0.5894, 0.9728], ["O", 0.8951, 0.2962, 0.7334], ["O", 0.3497, 0.4641, 0.5275], ["O", 0.4649, 0.079, 0.2807], ["Ga", 0.9815, 0.7564, 0.2246], ["Ga", 0.6726, 0.1846, 0.18], ["Ga", 0.8028, 0.9662, 0.7679], ["Sc", 0.4126, 0.0974, 0.0955], ["O", 0.7649, 0.4882, 0.4062], ["O", 0.5486, 0.5759, 0.3939], ["O", 0.0801, 0.4491, 0.6519], ["Sc", 0.6209, 0.4709, 0.2635], ["O", 0.2881, 0.3192, 0.723], ["O", 0.7367, 0.852, 0.6632], ["O", 0.5395, 0.2309, 0.1013], ["O", 0.8073, 0.1614, 0.0815], ["O", 0.4906, 0.7659, 0.5542], ["O", 0.6505, 0.2605, 0.8787], ["O", 0.7335, 0.7472, 0.4376], ["Ga", 0.5684, 0.7311, 0.4179], ["Ga", 0.323, 0.1691, 0.7847], ["Ga", 0.0401, 0.4635, 0.2592], ["Sc", 0.1912, 0.3781, 0.5322], ["O", 0.5565, 0.9979, 0.0273], ["O", 0.1907, 0.9725, 0.5194], ["O", 0.3504, 0.5663, 0.7541], ["O", 0.0061, 0.6503, 0.8226], ["O", 0.1603, 0.6598, 0.5713], ["O", 0.5474, 0.9287, 0.7924], ["O", 0.7477, 0.5447, 0.8585], ["Ga", 0.5487, 0.8518, 0.9397], ["Ga", 0.185, 0.1295, 0.48], ["O", 0.1006, 0.0814, 0.3422], ["O", 0.2149, 0.0485, 0.7576], ["Ga", 0.7704, 0.7073, 0.1002], ["Sc", 0.4502, 0.3123, 0.6046], ["Ga", 0.0379, 0.3504, 0.7751], ["Sc", 0.3402, 0.6535, 0.5896], ["Sc", 0.9131, 0.1633, 0.6104], ["Sc", 0.8146, 0.6815, 0.7642], ["O", 0.6486, 0.9855, 0.4627], ["O", 0.3185, 0.796, 0.7034]]}, "run_times": ["r²SCAN and HSE06 on the channel's crystal in our DFT code (4 atoms): 11 s on 16 vCPUs (Intel Xeon).", "melt, quench and vibrations of the glass with PET-MAD, 6 runs (115 atoms): 1,073 to 2,518 s each on 4 vCPUs (AMD EPYC, Intel Xeon).", "r²SCAN relaxation of the glass in our DFT code, 6 runs (115 atoms): 68 to 419 s each on 16 vCPUs (AMD EPYC, Intel Xeon).", "levels of the glass in our DFT code, once with HSE06 and twice with dielectric-dependent PBE0, 6 runs (115 atoms): 384 to 700 s each on 16 vCPUs (AMD EPYC, Intel Xeon).", "melt and quench of the insulator on the channel with PET-MAD, 10 runs (302 atoms): 812 to 4,090 s each on 16 vCPUs (AMD EPYC, Intel Xeon).", "r²SCAN relaxation of the stack in our DFT code, 10 runs (392 atoms): 371 to 760 s each on 16 vCPUs (AMD EPYC)."]}